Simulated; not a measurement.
{"formula": "V3Au", "space_group": "Pm-3n", "property": "orbital make-up of the electronic states", "method": {"name": "r²SCAN, with Löwdin's projections of the states", "program": "our DFT code", "known_error": "In our tests on 61 crystals, our DFT code and VASP agreed within 0.05 eV on a centre and 1 point on a share nine times in ten, but another choice of orbitals often changes a share by 10 to 60% of itself, and typically moves a centre by 0.1 eV, or by 0.3 for an early metal's d and 0.7 for a metal's p."}, "notes": ["Our DFT code projects the states on free atoms' orbitals, made orthogonal by Löwdin's method, and our own script averages over energy, so counts and shares are approximate.", "A shell's centre is the mean energy of the middle 80% of its filled states, over all its element's atoms, and its marks are the means around their 10% and 90% points. Its count includes its share of the bonds, so a formally empty shell has one too.", "Energies are from the Fermi level, and states are counted down to −12 eV, or −17 for V 3d. A shell may have gaps between its marks, so its centre is a mean and needn't be a level. Weight in a distant band can pull a mark far out, and the centre too.", "Densities of states are of both spins, and are converged to about 5%, except beside narrow peaks and in dips. Those at the Fermi level are averaged over about 0.1 eV, so beside a steep edge they take in its tail.", "The rest of the states lies in shells that aren't named, such as most elements' outer s, or in no orbital, as between the atoms. Most metals' empty p shells aren't projected on, so their neighbours' counts and shares take in part of that weight.", "These states are calculated without spin–orbit coupling, which would split Au 5d.", "The remaining notes are on the crystal's structure and ground state.", "r²SCAN can give a metal moments that are too large, or that the real one lacks, and can choose the wrong order."], "caution": "The crystal's structure or ground state is in some doubt; see the notes after the results.", "values": {"filled_shells": {"V 3d": {"electrons_per_atom": 4.0, "centre_eV": -1.54, "lower_mark_eV": -4.5, "upper_mark_eV": -0.4}, "Au 5d": {"electrons_per_atom": 9.4, "centre_eV": -5.97, "lower_mark_eV": -6.4, "upper_mark_eV": -4.7}}, "states_at_the_fermi_level_per_eV_per_atom": 1.23, "mean_states_per_eV_per_atom_in_ranges_from_the_fermi_level": {"−1.5 to 0 eV": 1.2, "−0.3 to 0 eV": 0.83, "0 to 0.3 eV": 1.28, "0 to 1.5 eV": 0.99}, "shares_at_the_fermi_level_percent": {"V 3d": 88, "Au 5d": 5, "the rest": 8}, "states_at_the_fermi_level_per_eV_per_atom_of_its_element": {"V 3d": 1.44, "Au 5d": 0.22}}, "structure": {"cell": {"a": 4.884}, "sites": [["V", "6c", 0.25, 0, 0.5], ["Au", "2a", 0, 0, 0]], "relaxed_in": "r²SCAN", "starting_structure": "a calculated one from the Materials Project"}, "ground_state": {"method": "r²SCAN", "program": "our DFT code", "energy_above_hull_meV_per_atom": 0, "magnetic_order": "antiferromagnetic"}, "notes_on_the_results": {"notes": ["Within 1.5 eV of the Fermi level the density of states, per eV and atom and averaged over about 0.1 eV, is highest (2.06) at the lower end of that range. Within 1.5 eV of the Fermi level it is lowest (0.58) at +0.75 eV.", "The remaining notes are on the crystal's structure and ground state.", "In its magnetic order, a distortion strains the crystal by up to 0.6%, which is averaged out in the structure that is given."]}, "run_times": {"this_property": ["Our DFT code, r²SCAN single point with density of states (8 atoms, 7×7×7 k-mesh, 14×14×14 k-mesh for the density of states, spin-polarised): 51 s on 16 vCPUs (AMD EPYC)."]}}